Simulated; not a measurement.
{"subject": "A step of wet etching: the Sn–O bond of Sn(OH)F₂–OSn(OH)₃, attacked in water by H₃O⁺ (hydrolysis), with 3 further water molecules", "context": "The cluster is a free molecule that stands for one site of SnO₂, with no lattice to hold it. A metal starts with at most four neighbours here, fewer than it has in many solids, and so may react far more easily than its film. Its levels include its uptake of water, which is taken to be fast, so they aren't like for like with a nonmetal's. It can take up only the case's own few waters, which it shares with any second metal, so it may still have too few. The etchant is met in acid baths. Clusters and etchants are crossed systematically, so this needn't be a workable etch, and one step's rate isn't a film's etch rate.", "cluster_smiles": "[OH][Sn]([OH])([OH])[O:2][Sn:1]([OH])([F])[F]", "etchant_smiles": "[OH3+:3]", "numbered_atoms": "1 is the centre, 2 leaves it, and 3 or an atom like it attacks. Protons on N, O, S and halogens are free to move, so the names are of the starting forms.", "total_charge": 1, "method": {"search": "A learned potential (OrbMol-v2), with a correction for the solvent that we fitted to DFT, searched at random for the complexes, intermediates and saddles, with protons passing directly or by way of the other molecules. It kept only paths on which the named etchant breaks the named bond, though a water may bind the centre too, and which leave the cluster's other bonds whole. So an attack by another of the molecules, on another bond or on a capping group may be faster. It also left out structures with a further bridge to a metal, which can be much lower. Most of that search ran on a quicker network that we taught to copy the potential, which then refined the lowest. A second search tried more of the waters on each metal, and other ways of sharing them and their protons, at the minima and saddles of the likelier paths, and a third did so again at those that then seemed to decide the barrier. DFT converged those that seemed clearly lower, and ωB97M-V chose among them. B3LYP-D4 binds each of a metal's ligands about 10 kJ/mol more weakly than ωB97M-V. That, and its liking for H₃O⁺, were then allowed for in choosing those forms, the paths and the side wells. All structures are closed shells, so no path by way of radicals, or of the solid's own electrons and holes, was searched.", "structures_and_vibrations": "B3LYP-D4 in PySCF, in a C-PCM continuum of water with SMD's radii (but at least 2 Å for metals), then converged the lowest candidates, followed each saddle downhill to both its ends by relaxations in short steps, and gave the vibrations, by differences of its forces. Its basis is def2-SVP on H to F, and def2-TZVP on heavier atoms without the main groups' f functions, with diffuse functions on N, chalcogens and halogens. Every structure, vibration and energy here is from DFT or beyond. ", "energies": "Final energies are single points by PySCF, in the def2-TZVPD basis with density fitting, in SMD's continuum of water at 25 °C, with SMD18's radii for Br and I and at least 2 Å for each metal. Elements past Kr have def2's scalar-relativistic core potentials, and there is no other relativity, no spin–orbit coupling and no counterpoise correction. The second continuum is C-PCM, with 1.2 times the van der Waals radii (1.32 Å for H, and at least 2.4 Å for metals) and no surface tensions. The values in a vacuum are on the same structures. There most ions with two or more negative charges don't bind their last electrons, which only the basis holds in. CCSD(T) is a composite estimate of its basis limit in a vacuum, with ωB97M-V's solvation energy added: Hartree–Fock in quadruple zeta, MP2's correlation extrapolated from triple and quadruple zeta (both by PySCF), and Psi4's DLPNO-CCSD(T) less its local MP2 in triple zeta, with its normal cut-offs, but for a tight one on pairs and looser ones on triples. The bases are jun-cc-pV(n+d)Z for H, B to F and Al to Cl, cc-pwCVnZ for the d block, and aug-cc-pwCVnZ less its highest diffuse shell for the heavier p block, with core potentials from Cu on. The d block's outer cores and the heavier p block's d shells are correlated, and other cores are frozen. On 14 small reactions of ours, the local approximation was 0.014 eV (0.6% of their mean size) from canonical CCSD(T) on average, and at most 0.04 eV (3%), and bound every complex a little too weakly.", "charges_and_bond_orders": "Charges, Wiberg's bond orders (both in intrinsic atomic orbitals) and frontier levels are ωB97M-V's in SMD. Atoms are numbered by their lines in that point's own structure, and angles are in degrees.", "free_energies": "A free energy adds to each method's energy the zero-point and thermal terms of a rigid rotor and harmonic oscillator, with Grimme's free-rotor entropy for soft modes, at 1 mol/L. Each state is the lowest arrangement that was found for it, with no symmetry number or entropy of conformers, so values are for one bond. Changes of conformer and of hydrogen bonds, the moves of protons away from an intermediate's centre or within the reactants' and products' complexes, and a metal's uptake of water are all taken to be fast.", "barriers_and_rates": "The barrier is the largest rise in free energy along the path, from the separate reactants, their complex, or any intermediate that is reached before that rise's top. B3LYP-D4, with estimated thermal terms, judges which minima off the path are so reached. But where such a minimum seemed deep enough to raise the barrier, and its way in lay within about 30 kJ/mol of that top, ωB97M-V at 25 °C settles it for all methods. Every method's barrier is along the path that is lowest by ωB97M-V, which needn't be its own lowest. Rates are Eyring's, with no tunnelling or recrossing. The continuum is that of pure water at 25 °C at every temperature, which is a rough stand-in for a hot or concentrated bath, and its own entropy is counted in the energy. Bringing molecules together costs a gas's entropy here, so a barrier from the separate reactants probably grows too fast with temperature, by roughly 15 kJ/mol in 100 K, and these rates give no reliable activation energy."}, "known_errors": "These calculations missed their check against measurements, in every method. On 31 measured rates of molecules in water, ωB97M-V's barriers are 13 kJ/mol (17%) off on average, which is over a hundredfold in rate. It orders 49 of 53 clearly different pairs of molecules' rates rightly, but its differences are about as far off as the measured ones are large. Against 19 etch rates of Si, Ge and their compounds, each taken as one site's barrier, it's 27 kJ/mol (30%) off, and orders only 16 of 21 clear pairs rightly, so it doesn't predict selectivities. Its 22 activation energies are 30 kJ/mol (51%) too low on average. No molecule tested an oxidation, fluoride's attack on Si, or any bond of Si or Ge but Si–O, and nothing tested HfO₂, ZrO₂, a low-k film or any III–V compound but AlN. For metals, ωB97M-V's barriers are 15 kJ/mol (29%) too low on average for eight exchanges on dissolved Al and Ga. Against nine etch rates of metals' oxides they are 44 (54%) too low, and order only 8 of 14 clear pairs rightly. Water's own path also runs in such a bath, so a barrier above water's doesn't mean that this etchant slows the step. In our own tests, three new searches in place of the one, with an earlier and less thorough way of following them up, moved 102 barriers by 4 kJ/mol (6%) on average, 13 of them by over 10, and by at most 26. Converging and vibrating the structures again in a triple-zeta basis on every atom moved 21 smaller cases' barriers by 1.2 kJ/mol (1.4%) on average, and by at most 4. The forces leave out the grid's response. Adding it, on a finer grid, moved 34 structures' free energies by 0.3 kJ/mol on average (0.4% of a typical barrier), and by at most 3.", "separate_reactants": {"about": "The zero of every level is the cluster alone at 1 mol/L, and the etchant together with its waters at 1 mol/L, each in the continuum. Its metal has taken up no more water there, so the other levels include any that it then binds.", "cluster": {"centre": "Sn6", "centre's_charge": 2.15, "centre's_neighbours": [{"atoms": "Sn6–O5", "group": "O(Sn), which leaves", "length_ang": 1.95, "bond_order": 0.75, "charge": -1.01, "hydrogen_bonds_accepted": 0}, {"atoms": "Sn6–O7", "group": "OH", "length_ang": 1.96, "bond_order": 0.76, "charge": -0.9, "hydrogen_bonds_accepted": 0, "angle_from_the_leaving_atom": 114}, {"atoms": "Sn6–F8", "group": "F", "length_ang": 1.946, "bond_order": 0.57, "charge": -0.62, "hydrogen_bonds_accepted": 0, "angle_from_the_leaving_atom": 110}, {"atoms": "Sn6–F9", "group": "F", "length_ang": 1.945, "bond_order": 0.58, "charge": -0.62, "hydrogen_bonds_accepted": 0, "angle_from_the_leaving_atom": 110}], "highest_filled_eV": -11.677, "lowest_empty_eV": -0.953}, "etchant_with_its_waters": {"molecules": "H₃O⁺ + 3 H₂O", "highest_filled_eV": -12.24, "imaginary_modes_counted_as_real_per_cm": ["30i"]}}, "mechanism": "hydrolysis, in which the metal's uptake of water isn't counted as a step of its own", "lowest_path_found": [{"point": "the reactants' complex", "molecules": "Sn₂H₁₃O₉F₂⁺", "free_energy_at_25_C_kJ_per_mol": {"ωB97M-V": -136.8, "PBE0-D3(BJ)": -113.4, "r²SCAN-D4": -142.3, "LC-ωPBE-D3(BJ)": -131.4, "ωB97M-V in C-PCM": -144.1}, "energy_without_thermal_terms_by_ωB97M-V_kJ_per_mol": -216.3, "centre": "Sn6", "centre's_charge": 2.07, "centre's_neighbours": [{"atoms": "Sn6–O5", "group": "OH(Sn), which leaves", "length_ang": 2.131, "bond_order": 0.39, "charge": -0.85, "hydrogen_bonds_accepted": 0}, {"atoms": "Sn6–O7", "group": "OH", "length_ang": 2.037, "bond_order": 0.55, "charge": -0.87, "hydrogen_bonds_accepted": 1, "angle_from_the_leaving_atom": 91}, {"atoms": "Sn6–F8", "group": "F", "length_ang": 1.988, "bond_order": 0.49, "charge": -0.66, "hydrogen_bonds_accepted": 0, "angle_from_the_leaving_atom": 87}, {"atoms": "Sn6–F9", "group": "F", "length_ang": 1.992, "bond_order": 0.5, "charge": -0.66, "hydrogen_bonds_accepted": 0, "angle_from_the_leaving_atom": 172}, {"atoms": "Sn6–O10", "group": "OH", "length_ang": 2.032, "bond_order": 0.55, "charge": -0.87, "hydrogen_bonds_accepted": 1, "angle_from_the_leaving_atom": 85}, {"atoms": "Sn6–O12", "group": "OH₂", "length_ang": 2.22, "bond_order": 0.32, "charge": -0.69, "hydrogen_bonds_accepted": 0, "angle_from_the_leaving_atom": 84}]}, {"point": "saddle 1", "what": "Between the two ends of its descents, Sn6–O5 breaks.", "unstable_mode_per_cm": "53i", "that_mode_mostly_changes": ["O5–Sn6"], "free_energy_at_25_C_kJ_per_mol": {"ωB97M-V": -74.3, "PBE0-D3(BJ)": -57.6, "r²SCAN-D4": -79.6, "LC-ωPBE-D3(BJ)": -69.2, "ωB97M-V in C-PCM": -77.4}, "energy_without_thermal_terms_by_ωB97M-V_kJ_per_mol": -157.6, "centre": "Sn6", "centre's_charge": 2.08, "centre's_neighbours": [{"atoms": "Sn6–O5", "group": "OH(Sn), which leaves", "length_ang": 3.218, "bond_order": 0.04, "charge": -0.88, "hydrogen_bonds_accepted": 1}, {"atoms": "Sn6–O7", "group": "OH₂", "length_ang": 2.169, "bond_order": 0.36, "charge": -0.73, "hydrogen_bonds_accepted": 0, "angle_from_the_leaving_atom": 83}, {"atoms": "Sn6–F8", "group": "F", "length_ang": 1.964, "bond_order": 0.54, "charge": -0.64, "hydrogen_bonds_accepted": 0, "angle_from_the_leaving_atom": 164}, {"atoms": "Sn6–F9", "group": "F", "length_ang": 2.001, "bond_order": 0.49, "charge": -0.67, "hydrogen_bonds_accepted": 0, "angle_from_the_leaving_atom": 101}, {"atoms": "Sn6–O10", "group": "OH", "length_ang": 1.97, "bond_order": 0.72, "charge": -0.93, "hydrogen_bonds_accepted": 0, "angle_from_the_leaving_atom": 57}, {"atoms": "Sn6–O13", "group": "OH", "length_ang": 2.002, "bond_order": 0.62, "charge": -0.85, "hydrogen_bonds_accepted": 1, "angle_from_the_leaving_atom": 78}]}, {"point": "the products' complex", "molecules": "SnH₇O₄F₂⁺ + SnH₆O₅", "free_energy_at_25_C_kJ_per_mol": {"ωB97M-V": -98.0, "PBE0-D3(BJ)": -85.4, "r²SCAN-D4": -107.5, "LC-ωPBE-D3(BJ)": -96.7, "ωB97M-V in C-PCM": -96.2}, "energy_without_thermal_terms_by_ωB97M-V_kJ_per_mol": -178.0, "centre": "Sn6", "centre's_charge": 2.1, "centre's_neighbours": [{"atoms": "Sn6–O5", "group": "OH₂(Sn), which leaves", "length_ang": 4.008, "bond_order": 0, "charge": -0.72, "hydrogen_bonds_accepted": 0}, {"atoms": "Sn6–O7", "group": "OH₂", "length_ang": 2.12, "bond_order": 0.4, "charge": -0.72, "hydrogen_bonds_accepted": 0}, {"atoms": "Sn6–F8", "group": "F", "length_ang": 1.974, "bond_order": 0.52, "charge": -0.65, "hydrogen_bonds_accepted": 0}, {"atoms": "Sn6–F9", "group": "F", "length_ang": 1.982, "bond_order": 0.51, "charge": -0.66, "hydrogen_bonds_accepted": 0}, {"atoms": "Sn6–O10", "group": "OH₂", "length_ang": 2.117, "bond_order": 0.41, "charge": -0.72, "hydrogen_bonds_accepted": 0}, {"atoms": "Sn6–O12", "group": "OH", "length_ang": 2.004, "bond_order": 0.59, "charge": -0.87, "hydrogen_bonds_accepted": 1}, {"atoms": "Sn6–O13", "group": "OH₂", "length_ang": 2.192, "bond_order": 0.34, "charge": -0.69, "hydrogen_bonds_accepted": 0}]}], "barrier": {"at_25_C_kJ_per_mol": {"ωB97M-V": 62.5, "PBE0-D3(BJ)": 55.8, "r²SCAN-D4": 62.6, "LC-ωPBE-D3(BJ)": 62.2, "ωB97M-V in C-PCM": 66.7}, "range_over_the_methods_kJ_per_mol": 10.9, "that_range_as_percent_of_ωB97M-V's_barrier": 17, "by_ωB97M-V_it_runs": "from the reactants' complex to saddle 1", "its_parts_by_ωB97M-V_kJ_per_mol": {"energy_in_a_vacuum": 132.2, "the_continuum": -73.5, "zero_point_energy": 1.4, "thermal_enthalpy": -2.4, "minus_T_times_entropy": 4.7}, "the_same_rise_by_the_structures'_B3LYP-D4_kJ_per_mol": 56.7}, "rates": [{"celsius": 25, "barrier_by_ωB97M-V_kJ_per_mol": 62.5, "log10_of_the_rate_per_second_with_1_mol_per_L_of_etchant": {"ωB97M-V": 1.9, "PBE0-D3(BJ)": 3.0, "r²SCAN-D4": 1.8, "LC-ωPBE-D3(BJ)": 1.9, "ωB97M-V in C-PCM": 1.1}}, {"celsius": 80, "barrier_by_ωB97M-V_kJ_per_mol": 63.5, "log10_of_the_rate_per_second_with_1_mol_per_L_of_etchant": {"ωB97M-V": 3.5, "PBE0-D3(BJ)": 4.5, "r²SCAN-D4": 3.5, "LC-ωPBE-D3(BJ)": 3.5, "ωB97M-V in C-PCM": 2.9}}, {"celsius": 160, "barrier_by_ωB97M-V_kJ_per_mol": 65.1, "log10_of_the_rate_per_second_with_1_mol_per_L_of_etchant": {"ωB97M-V": 5.1, "PBE0-D3(BJ)": 5.9, "r²SCAN-D4": 5.1, "LC-ωPBE-D3(BJ)": 5.1, "ωB97M-V in C-PCM": 4.6}}], "net_reaction": {"about": "That bond's reaction with the neutral reagent, between separate molecules in the continuum with no explicit water, each at 1 mol/L but for water, which is pure. Against eight measured equilibria, ωB97M-V's net reactions are 28 kJ/mol (109%) too favourable for the four in which HF replaces a borate's OH, and 6 (47%) off on average for the rest.", "smiles": "O + [OH][Sn]([OH])([OH])[O][Sn]([OH])([F])[F] >> [OH][Sn]([OH])([F])[F] + [OH][Sn]([OH])([OH])[OH]", "free_energy_at_25_C_kJ_per_mol": {"ωB97M-V": -14.3, "PBE0-D3(BJ)": -13.3, "r²SCAN-D4": -12.8, "LC-ωPBE-D3(BJ)": -13.9, "CCSD(T)": -9.2, "ωB97M-V in C-PCM": -11.8}, "energy_without_thermal_terms_by_ωB97M-V_kJ_per_mol": 19.0}, "starts_in_the_search": 13511, "series": ["M(OH)F₂–OM(OH)₃, in which what changes is the element M", "Sn(OH)F₂–OSn(OH)₃ with each etchant"], "structures_ang": {"the separate cluster": ["O -2.413 0.898 -1.633", "Sn -1.031 -0.276 -0.866", "O -1.092 -1.823 -2.082", "O -1.227 -0.654 1.080", "O 0.736 0.644 -0.894", "Sn 1.937 0.837 0.630", "O 1.206 0.173 2.323", "F 3.650 0.002 0.233", "F 2.520 2.685 0.798", "H -2.528 1.710 -1.109", "H -0.416 -2.485 -1.855", "H -1.660 -1.507 1.259", "H 0.316 -0.203 2.116"], "the reactants' complex": ["O -3.160 -0.566 1.534", "Sn -1.211 -0.234 1.241", "O -1.824 0.553 -0.661", "O -0.888 -2.168 0.363", "O 0.697 0.260 0.522", "Sn 1.766 -0.189 -1.265", "O 1.031 -2.089 -1.277", "F 3.345 -0.555 -0.112", "F 2.877 -0.366 -2.909", "O 0.165 0.626 -2.213", "O -0.356 -0.650 3.000", "O 2.479 1.905 -1.076", "O -1.410 1.891 1.852", "H -3.320 -0.951 2.411", "H 0.036 0.263 -3.105", "H -0.110 -2.217 -0.329", "H -1.678 -2.568 -0.040", "H -2.602 0.115 -1.046", "H -1.076 0.583 -1.382", "H 2.076 2.526 -1.710", "H 1.708 -2.761 -1.094", "H -1.018 -0.737 3.704", "H 3.442 2.037 -1.137", "H 1.288 0.511 1.252", "H -1.608 2.522 1.137", "H -0.651 2.259 2.341"], "saddle 1": ["O -2.969 -0.163 1.284", "Sn -1.413 -0.075 0.039", "O -2.671 -1.101 -1.481", "O -0.402 -1.758 0.558", "O -0.076 0.277 -1.400", "Sn 2.952 0.006 -0.345", "O 2.073 -1.454 0.996", "F 4.685 -0.695 0.260", "F 3.868 1.423 -1.420", "O 2.253 -1.010 -1.882", "O -0.336 1.263 1.349", "O -2.493 1.738 -0.695", "O 2.187 1.373 0.901", "H -2.943 -0.981 1.807", "H -2.196 -1.642 -2.138", "H -0.849 -2.281 1.243", "H 2.211 -1.272 1.942", "H -3.388 -1.657 -1.127", "H 1.309 -0.726 -1.944", "H -0.495 1.144 2.301", "H 1.055 -1.596 0.858", "H 0.676 1.312 1.199", "H -3.256 2.011 -0.153", "H -0.270 1.051 -1.951", "H 2.442 2.273 0.633", "H -1.953 2.538 -0.831"], "the products' complex": ["O -3.594 1.571 1.450", "Sn -2.314 0.139 0.939", "O -0.649 -0.170 2.040", "O -2.036 -0.579 -0.932", "O -1.218 1.838 0.115", "Sn 1.946 -0.307 -1.090", "O 1.639 -0.098 0.998", "F 3.071 -1.877 -0.682", "F 2.399 -0.430 -3.015", "O 0.258 -1.560 -1.344", "O -3.458 -1.363 1.656", "O 0.887 1.385 -1.266", "O 3.753 0.878 -0.725", "H -4.344 1.193 1.940", "H -0.687 -1.157 -1.171", "H -2.686 -1.272 -1.138", "H 0.676 -0.150 1.403", "H -0.744 -0.939 2.627", "H 0.296 -2.431 -0.910", "H 3.678 1.823 -0.952", "H 2.224 -0.638 1.556", "H -3.046 -2.227 1.496", "H 0.739 1.634 -2.193", "H -0.999 2.538 0.751", "H 4.582 0.560 -1.128", "H -0.373 1.641 -0.425"]}, "run_times": ["search by a learned potential (OrbMol-v2) plus a model of solvation (26 atoms): 620 s on 32 vCPUs (AMD EPYC).", "convergence of saddles, with the descents to their ends, by B3LYP-D4 in C-PCM water, in PySCF, 2 runs (26 atoms): 674 to 843 s each on 16 vCPUs (AMD EPYC).", "relaxation of the lowest candidates by B3LYP-D4 in C-PCM water, in PySCF, 3 runs (26 atoms): 361 to 750 s each on 16 vCPUs (AMD EPYC, Intel Xeon).", "search by a learned potential (OrbMol-v2) plus a model of solvation, 5 runs (13 to 26 atoms): 67 to 1,004 s each on 16 vCPUs (AMD EPYC, Intel Xeon).", "vibrations by B3LYP-D4 in C-PCM water, in PySCF, 4 runs (26 atoms): 594 to 970 s each on 32 vCPUs (AMD EPYC).", "def2-TZVPD single points in PySCF, in four functionals in SMD water, and in ωB97M-V also in C-PCM and a vacuum, 5 runs (26 atoms): 693 to 973 s each on 8 vCPUs (AMD EPYC, Intel Xeon).", "relaxation of the lowest candidates by B3LYP-D4 in C-PCM water, in PySCF (13 atoms): 306 s on 8 vCPUs (AMD EPYC).", "vibrations by B3LYP-D4 in C-PCM water, in PySCF (13 atoms): 202 s on 16 vCPUs (AMD EPYC).", "relaxation of the lowest candidates by B3LYP-D4 in C-PCM water, in PySCF, 4 runs (3 to 13 atoms): 17 to 129 s each on 4 vCPUs (AMD EPYC).", "vibrations by B3LYP-D4 in C-PCM water, in PySCF, 4 runs (3 to 13 atoms): 7 to 149 s each on 4 vCPUs (AMD EPYC, Intel Xeon).", "search by a learned potential (OrbMol-v2) plus a model of solvation, 3 runs (3 to 9 atoms): 10 to 190 s each on 4 vCPUs (AMD EPYC).", "def2-TZVPD single points in PySCF, in four functionals in SMD water, and in ωB97M-V also in C-PCM and a vacuum, 5 runs (3 to 13 atoms): 18 to 385 s each on 4 vCPUs (AMD EPYC)."]}